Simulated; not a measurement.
{"material": "amorphous Si₆₂N₃₈ at 2.821 g/cm³", "nominal_atomic_percent": {"N": 38.0, "Si": 62.0}, "how_its_cells_were_made": "Learned potentials (NEPs) cooled 6 melts of about 100 atoms (starting temperature 3100 to 3500 K) at 5.4 to 25 K/ps, at the stated density. Of several coolings of each, the amorphous one of lowest energy was annealed by the learned potential PET-MAD. The amorphous ones were 6 from NEP89. VASP, in r²SCAN+rVV10 without spin, then relaxed each glass's atoms at 0 K. Springs hindered gas molecules from forming while it was hot. The density is an input. So fast a quench leaves far more dangling bonds than a real film has, and the composition may really crystallise or unmix.", "cell": "Number 1 of 6. One cell's values scatter about the glass's.", "atoms_in_the_cell": {"N": 38, "Si": 62}, "structure": {"method": "A learned potential's quench, last relaxed in r²SCAN+rVV10 by our DFT code.", "cubic_cell_side_angstrom": 11.02, "positions_angstrom": {"N": [[1.68, 5.08, 6.5], [0.56, 7.5, 5.59], [7.16, 6.24, 1.2], [4.28, 4.24, 3.58], [2.59, 1.41, 9.08], [1.46, 8.61, 3.01], [5.67, 8.26, 6.17], [3.92, 10.69, 6.14], [9.9, 9.33, 3.95], [4.63, 5.65, 6.1], [1.75, 3.32, 0.04], [7.08, 9.25, 4.02], [7.58, 9.34, 8.13], [6.64, 0.25, 6.24], [2.95, 7.84, 6.54], [8.78, 8.57, 1.55], [1.62, 2.06, 6.26], [1.21, 10.21, 6.05], [8.82, 7.44, 9.99], [10.3, 8.68, 7.75], [0.09, 0.49, 8.17], [2.51, 9.69, 8.38], [10.42, 5.95, 7.95], [4.19, 9.03, 4.0], [8.43, 6.9, 3.73], [4.25, 3.57, 9.28], [9.37, 10.72, 6.23], [5.45, 0.38, 3.68], [5.7, 6.71, 3.73], [9.6, 10.01, 10.08], [5.0, 10.8, 8.7], [11.02, 0.89, 4.29], [2.65, 0.47, 3.97], [2.89, 6.53, 4.19], [0.6, 3.28, 8.54], [10.49, 1.51, 10.62], [8.37, 0.96, 8.54], [8.27, 0.66, 3.81]], "Si": [[8.4, 6.65, 5.62], [5.34, 3.66, 2.29], [8.0, 10.94, 7.22], [5.28, 2.75, 8.03], [0.19, 3.08, 10.26], [5.85, 4.59, 6.81], [3.32, 10.88, 9.32], [7.54, 2.54, 8.8], [5.09, 0.53, 7.1], [5.88, 0.28, 1.9], [1.1, 8.61, 1.23], [9.87, 0.56, 9.36], [7.09, 7.87, 7.04], [0.18, 1.69, 2.76], [9.12, 8.8, 9.02], [9.59, 3.39, 2.78], [4.48, 5.24, 9.91], [10.03, 9.51, 0.73], [2.03, 6.65, 5.72], [5.7, 8.3, 4.44], [2.69, 9.55, 6.71], [10.08, 0.71, 1.12], [2.51, 1.6, 2.65], [9.05, 5.88, 9.09], [9.36, 4.34, 10.7], [0.85, 4.96, 8.05], [4.28, 1.8, 1.15], [3.08, 7.99, 3.18], [1.35, 3.67, 5.48], [8.5, 8.63, 3.26], [4.51, 7.21, 6.92], [10.34, 7.23, 6.75], [4.06, 7.91, 1.03], [0.15, 8.15, 4.01], [4.89, 7.44, 9.16], [10.13, 4.17, 4.89], [1.26, 1.78, 7.95], [2.69, 8.37, 9.52], [6.17, 4.93, 0.49], [7.52, 3.0, 0.1], [2.15, 6.54, 0.64], [7.08, 5.97, 2.93], [6.01, 9.51, 9.27], [2.85, 9.84, 0.37], [7.89, 4.31, 5.77], [1.44, 0.67, 5.18], [10.13, 6.18, 3.48], [2.22, 6.11, 9.47], [8.02, 1.31, 2.06], [3.15, 2.6, 10.24], [2.6, 3.72, 3.46], [7.79, 7.67, 0.43], [6.01, 9.23, 0.55], [7.36, 3.72, 3.52], [10.84, 10.22, 7.07], [6.88, 10.96, 4.51], [1.66, 4.46, 1.43], [4.42, 5.72, 4.38], [4.05, 10.68, 4.4], [6.85, 5.92, 8.43], [10.45, 5.12, 1.5], [9.65, 10.96, 4.55]]}}, "density": {"method": "It's an input.", "g_per_cm3": 2.82}, "pressure": {"method": "The static pressure at that density, in r²SCAN+rVV10 by our DFT code.", "known_error": "It was within 1.5 GPa of VASP's in 19 films. It depends on the quench, and isn't a prediction of a deposited film's stress.", "gpa": 1.8}, "thermal_conductivity": {"method": "Calculated by the harmonic theory of Allen and Feldman, in r²SCAN+rVV10 without spin, by our plane-wave PAW DFT code. That relaxed the cell's atoms again at its volume, to 0.003 eV/Å, and found its force constants by perturbation theory, at 500 eV and the k-point (¼, ¼, ¼). They were interpolated to 4×4×4 wavevectors. The long-ranged forces of the Born charges are left out in this cell, where the filled and empty levels at that k-point, which may be a defect's, lie within 0.5 eV, and the levels there are smeared by 0.05 eV. A mode's diffusivity sums its couplings to the others by the heat flux, and we gave that sum's delta function a Gaussian's standard deviation of 1.5 meV, which is four spacings of the lower half of the modes. The modes have Bose–Einstein statistics, and the structure is frozen at every temperature. Anharmonicity, the long free paths of sound waves, any electrons' heat and a film's interfaces are left out.", "known_error": "It failed its check, and can read far too low. For 17 films of silicon nitride, silicon and carbon at room temperature, it gave a median 0.7 of the measured value, and 0.4 to 1.0 for eight in ten. It told them apart no better than one constant does. Hydrogenated silicon came out at a third of the measured value, and a bulk diamond-like carbon at under a tenth. Three carbon films read 0.8 to 1.5 at room temperature, and 0.4 to 0.9 at 100 K.", "at_300_k_w_per_m_k": 0.978, "along_x_y_and_z_at_300_k_w_per_m_k": [1.09, 0.903, 0.943], "by_temperature_w_per_m_k": {"100 K": 0.436, "150 K": 0.658, "200 K": 0.809, "250 K": 0.909, "300 K": 0.978, "400 K": 1.06, "500 K": 1.11, "600 K": 1.14}}, "run_times": ["r²SCAN+rVV10 relaxation, perturbation theory and Allen–Feldman sums in our DFT code (100 atoms): 534 s on 16 vCPUs (AMD EPYC)."]}